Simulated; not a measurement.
{"formula": "MgCr2Pd9", "space_group": "P4/mmm", "property": "altermagnetism and spin splitting", "method": {"name": "r²SCAN", "program": "dft", "known_error": "Its classing of a given order agreed with a second analysis for all 137 antiferromagnets in our tests, so it is as sure as the calculated order and structure."}, "notes": ["In the calculated order, spins are opposed in all of the Cr–Cr pairs at 3.90 Å and in none at 5.51 Å. The real crystal's pattern can be another.", "The remaining notes are on the crystal's structure and ground state.", "r²SCAN can give a metal moments that are too large, or that the real one lacks, and can choose the wrong order."], "values": {"is_altermagnet": false, "largest_spin_moment_within_a_sphere_μB": 3.41}, "structure": {"cell": {"a": 3.9, "c": 11.746}, "sites": [["Mg", "1a", 0, 0, 0], ["Cr", "2g", 0, 0, 0.3341], ["Pd", "1c", 0.5, 0.5, 0], ["Pd", "2e", 0, 0.5, 0.5], ["Pd", "2h", 0.5, 0.5, 0.3349], ["Pd", "4i", 0, 0.5, 0.1699]], "relaxed_in": "r²SCAN", "starting_structure": "a calculated one from the Alexandria database"}, "ground_state": {"method": "r²SCAN", "program": "dft", "energy_above_hull_meV_per_atom": 0, "magnetic_order": "antiferromagnetic"}, "notes_on_the_results": {"notes": ["It isn't an altermagnet, since a translation takes one spin's atoms to the other's, which makes the two spins' bands the same at every k-point. None of the orders that were searched is one."]}}